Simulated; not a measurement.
{"formula": "MgPo(BO3)2", "space_group": "R-3", "property": "Bader charges", "method": {"name": "r²SCAN, with Bader's analysis of the density", "program": "our DFT code", "known_error": "In our tests on over 100 crystals, our DFT code's and VASP's mean charges of an element differed by 0.01 e in the median, and by about 0.3 e at most, in perchlorates, where our DFT code's match a calculation with all the electrons."}, "notes": ["A Bader charge is not an oxidation state: in a salt it's usually smaller, and in an alloy it also counts how the atoms share the space.", "Our own script averages the atoms' charges, and gives any maximum of the density on a bond between two like atoms of a non-metal or metalloid to those atoms.", "The values leave out spin–orbit coupling.", "The remaining notes are on the crystal's structure and ground state.", "Nearly all the compounds of Po from which the hull is built are copies of like elements' compounds, so a missing competing phase is likelier than usual.", "Without spin–orbit coupling, the gap in r²SCAN of a compound of Pb, Bi or Po can be far wider than the real one, as it is in PbTe and Bi₂Te₃.", "With spin–orbit coupling a gap in r²SCAN is usually too narrow, so it needn't be nearer the real one than the gap without."], "structure": {"cell": {"a": 4.854, "c": 15.577}, "sites": [["Mg", "3a", 0, 0, 0], ["B", "6c", 0, 0, 0.2538], ["Po", "3b", 0, 0, 0.5], ["O", "18f", 0.0209, 0.2936, 0.7471]], "relaxed_in": "r²SCAN", "starting_structure": "a guess, made by putting other elements into another crystal's structure, with its cell estimated from like compounds, by learned potentials and a fit to DFT's volumes"}, "values": {"mean_charges_e": {"Mg": 1.78, "B": 2.41, "Po": 2.53, "O": -1.52}, "mean_basin_volumes_Å3": {"Mg": 4.7, "B": 1.5, "Po": 15.2, "O": 13.8}}, "ground_state": {"method": "r²SCAN", "program": "our DFT code", "energy_above_hull_meV_per_atom": 4, "magnetic_order": "none"}, "run_times": {"this_property": ["Our DFT code, r²SCAN single point with Bader charges (10 atoms, 432 k-points): 22 s on 4 vCPUs (Intel Xeon)."]}}